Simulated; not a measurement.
{"property": "XPS core-level shifts at a defect", "host": "zinc-blende InP", "formula": "InP", "space_group": "F-43m", "defect": "S on a site of P", "symbol": "S_P(+1)", "charge": 1, "series": ["Core-level shifts of the host's atoms around a guest on a site of P in zinc-blende InP"], "method": "Every value is calculated by DFT, and not measured, in the plane-wave PAW program VASP 6.6.1. The cell has 216 sites, on a lattice from r²SCAN in our DFT code, with one mean-value k-point, a cutoff of 320 eV and the PAW files In, P_GW and S_GW. The In that gets a hole has In_d instead, whose d shell is in the valence, both with the hole and without, but not in the relaxation or the table of atoms. The start is the lowest state of this charge in an earlier search of many sites, shapes and spins, in r²SCAN and HSE06. Its relaxation is in the meta-GGA r²SCAN, as a closed shell. That state's bonds, charges and core levels are used to choose at most three atoms, within 5.5 Å of the defect. On that structure, r²SCAN, the screened hybrid HSE06 and the GGA PBEsol give each one's binding energy as the difference of two total energies (ΔSCF), without and with a whole core hole. Its electron leaves the cell, the valence electrons relax, and the atoms and the other core electrons are held. The hole has no spin, and there is no spin–orbit coupling. Such an energy holds a constant of the PAW file, so only its shift is given, from a reference in the same supercell. Our own code aligns each cell with the perfect one by its far atoms' core levels, and takes out the potential of a charged defect's images, as Kumagai and Oba's point charges (Phys. Rev. B 89, 195205) in the crystal's calculated static permittivity. Bader charges are from critic2, with the smooth valence density summed in the whole density's basins, so they can differ from all-electron ones. The warm-ups start from neutral atoms' density, which in a charged cell draws a harmless warning from VASP's mixer (BRMIX).", "definitions": "A positive shift is to a higher binding energy. It's that between two peaks of one sample, with one Fermi level, in the limit of few defects. A defect that moves the Fermi level also moves all the peaks together, which isn't counted. A charged defect's own potential is counted, with no screening by free carriers or by a nearby defect of the other sign. The initial-state part is from the Kohn–Sham core level in the ground state, and the screening part is the rest, which is negative where the electrons screen the hole better than at the reference. The final state is the one that an SCF with a closed shell reached, and there are no satellites, widths or intensities. Few atoms lie beside a dilute defect, so a shift doesn't show that its peak could be seen. A small v is a vacancy.", "lab_check": "This method missed its lab check, whose mark was a mean miss of 25%. On 36 shifts of a host's atom with one or two known bonds changed, r²SCAN's mean miss was 0.63 eV, or 56% of the measured shifts' mean size (59% in HSE06 and 52% in PBEsol). Of the 34 that were measured at 0.3 eV or more, it gave 33 the right sign and 1 almost no shift, but it gave the smaller shift of Si–H in silicon the wrong sign. All are lines of O, C, Si, Ge or As, so no metal's line was checked, and none was measured at a lone defect in a bulk crystal. They are of the same bond at a surface, at an interface or in a film, where its strain, screening and charge differ. Our shift was too large in 13 of the 14 where our defect was charged (mostly O–H), and too small in 15 of the 22 where it was neutral. On 6 shifts between two forms of a guest, mostly in heavily doped or implanted samples, r²SCAN's mean miss was 2.55 eV (89%), with every sign right. Most of that miss is from two shifts in SiO₂ between forms of opposite charge, which it made about 2.5 times too large.", "known_error": "In our tests in r²SCAN, a cell about twice as large moved 35 shifts at 16 charged defects by a mean 0.02 eV (1.5% of their mean size) and at most 0.08, and 12 shifts at 6 neutral ones by a mean 0.04 eV (6%) and at most 0.15, at a deep defect in silicon. A cutoff of 600 eV with harder PAW files for the light elements moved 20 shifts by a mean 0.01 eV (0.7%). Like atoms' core levels in the perfect cells differ by up to 0.04 eV, and mostly by under 0.01, so a shift of under 0.1 eV means little. Searching 61 defects again, with three times the random moves, found a lower state at 7 of their 183 stable charges (4%).", "notes": ["S's own line isn't given, as this defect is the reference for S's other forms in this crystal.", "With one k-point, atoms that should be alike beside a deep defect in silicon can differ in their places and shifts, and the most shifted of them is the one given. This host's narrow gap probably gives it the same error.", "In our tests on a few gas molecules, the frozen core of this PAW file for P made P 2p shifts about 8% larger than all-electron ΔSCF's in PySCF."], "lines": [{"line": "In 3d", "atom": "In3", "which": "the In whose bonds the defect changes most, or one of several such, which is on or near a site of its own, 2.6 Å from the nearest part of the defect", "neighbours_in_r²SCAN": "3 P at 2.54 Å and 1 S at 2.65 Å", "Bader_charge_in_r²SCAN_e": 0.88, "against": "the line of In in the perfect crystal", "shift_eV": {"r²SCAN": 0.58, "HSE06": 0.6, "PBEsol": 0.52}, "agreement_between_methods": "The three methods agree on the sign. They span 0.08 eV, or 14% of their mean size.", "parts_in_r²SCAN_eV": {"initial_state": 0.52, "screening": 0.06}, "alignment_and_images_included_in_r²SCAN_eV": 0.17, "reference_sites_in_r²SCAN": [{"neighbours": "4 P at 2.56 Å", "Bader_charge_e": 0.82}]}, {"line": "P 2p", "atom": "P8", "which": "of the P at and around the defect, the one with the largest initial-state shift, which is on or near a site of its own, 4.2 Å from the nearest part of the defect", "neighbours_in_r²SCAN": "4 In at 2.54 to 2.58 Å", "Bader_charge_in_r²SCAN_e": -0.82, "against": "the line of P in the perfect crystal", "shift_eV": {"r²SCAN": 0.29, "HSE06": 0.29, "PBEsol": 0.27}, "agreement_between_methods": "The three methods agree on the sign. They span 0.02 eV, or 7% of their mean size.", "parts_in_r²SCAN_eV": {"initial_state": 0.29, "screening": 0.0}, "alignment_and_images_included_in_r²SCAN_eV": 0.17, "reference_sites_in_r²SCAN": [{"neighbours": "4 In at 2.56 Å", "Bader_charge_e": -0.82}]}], "structure_in_r²SCAN": {"shape": "One S lies on a 4-fold site of P, with 4 In at 2.65 Å.", "largest_force_eV_per_Å": 0.02, "triplet_above_the_closed_shell_at_this_structure_and_k_point_eV": 1.67, "primitive_cell_Å": ["2.9534 -2.9534 0.0000", "-2.9534 0.0000 -2.9533", "2.9534 2.9534 0.0000"], "supercell_matrix": [[-3, -6, -3], [-3, 0, 3], [-3, 0, -3]], "nearest_image_Å": 17.7}, "run_times": ["r²SCAN relaxation in VASP, with core levels and a triplet's single point (216 atoms): 1,557 s on 16 vCPUs (AMD EPYC).", "r²SCAN relaxation of the perfect cell in VASP, with core levels (216 atoms): 286 s on 16 vCPUs (Intel Xeon).", "r²SCAN single point in VASP, and its Bader charges in critic2, 2 runs (216 atoms): 446 to 489 s each on 16 vCPUs (AMD EPYC, Intel Xeon).", "r²SCAN single points without a core hole and with each, in VASP, from a semilocal warm-up, 4 runs (216 atoms): 763 to 1,069 s each on 16 vCPUs (AMD EPYC).", "HSE06 single point without a core hole, in VASP, from a semilocal warm-up, 4 runs (216 atoms): 2,159 to 2,802 s each on 16 vCPUs (AMD EPYC).", "HSE06 single point with a core hole, in VASP, from a semilocal warm-up, 4 runs (216 atoms): 1,592 to 2,738 s each on 16 vCPUs (AMD EPYC).", "PBEsol single points without a core hole and with each, in VASP, from a semilocal warm-up, 4 runs (216 atoms): 291 to 674 s each on 16 vCPUs (AMD EPYC, Intel Xeon).", "PBEsol single point without a core hole, in VASP, from a semilocal warm-up (216 atoms): 126 s on 16 vCPUs (Intel Xeon)."]}